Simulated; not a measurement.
{"formula": "Sr2FeAlO5", "space_group": "Cmc2_1", "property": "magnetic ground state among collinear orders", "method": {"name": "r²SCAN+U (U = 2.5 eV on Fe)", "program": "dft", "known_error": "On oxides and halides with a U in our tests, it told rightly whether a magnet has a net moment or is an antiferromagnet in 158 of 184, missed measured ordered moments by 0.3 μB on average, and gave an order to 10 of 11 that really have none. Its competing phases and elements may have used any of our builds. Put on one zero, their energies agreed within 0.13 meV per atom in nine of ten, but about one magnetic run in fifty ended in another state."}, "notes": ["The moments are spins alone, and a site's is that within a sphere whose radius is about 0.4 of its atom's shortest bond.", "A label such as O1 counts that element's sites, in the structure's order.", "In our tests on oxides, the gap in r²SCAN with a U missed measured ones by 0.5 eV on average, and was about as often too wide as too narrow."], "caution": "Some of these results are doubtful; see the notes after them.", "structure": {"cell": {"a": 3.205, "b": 14.14, "c": 10.3}, "sites": [["Sr", "4a", 0, 0.1095, 0], ["Sr", "4a", 0, 0.1336, 0.3684], ["Fe", "4a", 0, 0.2176, 0.6547], ["Al", "4a", 0, 0.4416, 0.2344], ["O", "4a", 0, 0.0488, 0.6555], ["O", "4a", 0, 0.2893, 0.0326], ["O", "4a", 0, 0.3191, 0.2858], ["O", "4a", 0, 0.3487, 0.6774], ["O", "4a", 0, 0.4994, 0.3838]], "relaxed_in": "r²SCAN+U (U = 2.5 eV on Fe)", "starting_structure": "a calculated one from the Alexandria database"}, "values": {"magnetic_order": "antiferromagnetic", "kind_of_order_is_decided_in_this_method": true, "net_moment_μB_per_formula_unit": 0.0, "site_moments_μB": {"Fe": [3.8, -3.8], "O1": [0.03, -0.03], "O4": [0.21, -0.21]}, "list_of_orders": [{"order": "the ground state's order (spins opposed in all of the Fe–Fe pairs at 3.20 Å, half at 5.47 Å and half at 7.26 Å)", "energy_meV_per_magnetic_atom": -11.4}, {"order": "spins opposed in half of the Fe–Fe pairs at 3.20 Å, 3/4 at 5.47 Å and 3/4 at 7.26 Å", "energy_meV_per_magnetic_atom": -8.0}, {"order": "spins opposed in none of the Fe–Fe pairs at 3.20 Å, all at 5.47 Å and all at 7.26 Å", "energy_meV_per_magnetic_atom": -2.6}, {"order": "spins opposed in none of the Fe–Fe pairs at 3.20 Å, half at 5.47 Å and all at 7.26 Å", "energy_meV_per_magnetic_atom": -2.0}, {"order": "parallel spins", "energy_meV_per_magnetic_atom": 0}]}, "ground_state": {"method": "r²SCAN+U", "program": "dft", "energy_above_hull_meV_per_atom": 90}, "notes_on_the_results": {"notes": ["By their coarse meshes of k-points, the list's energies can be several meV off.", "Spins are opposed in all of the Fe–Fe pairs at 3.20 Å. The spins form (110) layers 1.4 to 1.8 Å apart, two up and two down.", "This is the lowest state found from nine collinear starts. The list's distances and energies, per Fe, are from rougher runs with fewer k-points, on the structure relaxed from parallel spins. With the two compared states relaxed and with the full k-points, this state lies 14.0 meV per Fe below parallel spins. The list leaves out further states, from −1.5 up."]}}